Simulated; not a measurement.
{"formula": "La4Ni13C4", "space_group": "Cmmm", "property": "orbital make-up of the electronic states", "method": {"name": "r²SCAN, with Löwdin's projections of the states", "program": "our DFT code", "known_error": "In our tests on 61 crystals, our DFT code and VASP agreed within 0.05 eV on a centre and 1 point on a share nine times in ten, but another choice of orbitals often changes a share by 10 to 60% of itself, and typically moves a centre by 0.1 eV, or by 0.3 for an early metal's d and 0.7 for a metal's p."}, "notes": ["Our DFT code projects the states on free atoms' orbitals, made orthogonal by Löwdin's method, and our own script averages over energy, so counts and shares are approximate.", "A shell's centre is the mean energy of the middle 80% of its filled states, over all its element's atoms, and its marks are the means around their 10% and 90% points. Its count includes its share of the bonds, so a formally empty shell has one too.", "Energies are from the Fermi level, and states are counted down to −12 eV, or −17 for La 5d and C 2p. A shell may have gaps between its marks, so its centre is a mean and needn't be a level. Weight in a distant band can pull a mark far out, and the centre too.", "Densities of states are of both spins, and are converged to about 5%, except beside narrow peaks and in dips. Those at the Fermi level are averaged over about 0.1 eV, so beside a steep edge they take in its tail.", "The rest of the states lies in shells that aren't named, such as most elements' outer s, or in no orbital, as between the atoms. Most metals' empty p shells aren't projected on, so their neighbours' counts and shares take in part of that weight.", "The d shell of La is wide enough to take in part of the neighbours' states, so its weight in the filled states and at the Fermi level can be too high.", "The f shell of La is empty in the free atom, so its count is mixed in from other states, and its weight in the filled states and at the Fermi level depends much on the projection."], "structure": {"cell": {"a": 11.93, "b": 12.044, "c": 3.967}, "sites": [["La", "4g", 0.1578, 0, 0], ["La", "4i", 0, 0.3099, 0], ["Ni", "2c", 0.5, 0, 0.5], ["Ni", "4e", 0.25, 0.25, 0], ["Ni", "4g", 0.3804, 0, 0], ["Ni", "8q", 0.1092, 0.1756, 0.5], ["Ni", "8q", 0.18, 0.3902, 0.5], ["C", "4f", 0.25, 0.25, 0.5], ["C", "4j", 0, 0.0563, 0.5]], "relaxed_in": "r²SCAN", "starting_structure": "a calculated one from the Alexandria database"}, "values": {"filled_shells": {"La 5d": {"electrons_per_atom": 2.4, "centre_eV": -2.94, "lower_mark_eV": -6.1, "upper_mark_eV": -0.9}, "La 4f": {"electrons_per_atom": 0.3, "centre_eV": -2.06, "lower_mark_eV": -4.0, "upper_mark_eV": -0.7}, "Ni 3d": {"electrons_per_atom": 8.8, "centre_eV": -2.05, "lower_mark_eV": -3.6, "upper_mark_eV": -0.9}, "C 2p": {"electrons_per_atom": 3.4, "centre_eV": -5.23, "lower_mark_eV": -7.6, "upper_mark_eV": -1.7}}, "states_at_the_fermi_level_per_eV_per_atom": 0.48, "mean_states_per_eV_per_atom_in_ranges_from_the_fermi_level": {"−1.5 to 0 eV": 1.29, "−0.3 to 0 eV": 0.48, "0 to 0.3 eV": 0.5, "0 to 1.5 eV": 0.45}, "shares_at_the_fermi_level_percent": {"Ni 3d": 67, "C 2p": 11, "La 5d": 10, "La 4f": 1, "the rest": 12}, "states_at_the_fermi_level_per_eV_per_atom_of_its_element": {"La 5d": 0.24, "La 4f": 0.031, "Ni 3d": 0.51, "C 2p": 0.27}}, "ground_state": {"method": "r²SCAN", "program": "our DFT code", "energy_above_hull_meV_per_atom": 32, "magnetic_order": "none"}, "notes_on_the_results": {"notes": ["Within 1.5 eV of the Fermi level the density of states, per eV and atom and averaged over about 0.1 eV, is highest (2.72) at the lower end of that range. Within 1.5 eV of the Fermi level it is lowest (0.36) at +0.70 eV."]}, "run_times": {"this_property": ["Our DFT code, r²SCAN single point with density of states (21 atoms, 225 k-points, 1,088-point k-mesh for the density of states): 1.8 min on 16 vCPUs (Intel Xeon)."]}}